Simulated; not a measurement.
{"formula": "Sr2CoO4", "space_group": "I4/mmm", "property": "surface energy and work function", "of": {"face": "(0 0 1)", "termination": "O, with Sr at 0.16 Å beneath it as cut"}, "method": {"name": "r²SCAN on a slab", "program": "dft", "known_error": "In our r²SCAN tests on four faces of Fe and Ni, work functions were 0.25 to 1.0 eV too low, and Fe's mean surface energy matched measurement; other magnets' are untested."}, "notes": ["The slab was started in the crystal's magnetic order, and no other was tried at the face.", "The surface stress is rough: in our test on one face of a metal, it went from 0.8 to 1.9 N/m with the mesh and the thickness.", "The moments are sizes, for each element's outermost atoms, however deep those lie. Each is within a sphere whose radius is about 0.4 of its atom's shortest bond, so a change in that bond at the face changes the value by that alone.", "The cut breaks 13.8 Sr–O (2.50 Å) bonds per nm², for the two new faces together.", "The slab's atoms weren't shaken in DFT, so any distortion that orders the orbitals at the face may have been missed. In our tests with a U on six faces whose ions have a choice of orbitals, shaking lowered two surface energies, by 12 and 23%.", "The slab is bare and stoichiometric. A learned potential (PET-OMat) chose its cut and starting positions, from which r²SCAN relaxed it. A reconstruction may have been missed, and no other thickness was tried.", "The remaining notes are on the crystal's structure and ground state.", "A real form can lie above another if it is made at high pressure or temperature. DFT can also misrank two forms, as r²SCAN puts rutile above anatase, and hcp Co above bcc.", "Without a U, r²SCAN can turn an insulating oxide or halide with moments into a metal.", "r²SCAN can give a metal moments that are too large, or that the real one lacks, and can choose the wrong order."], "caution": "Some of these results are doubtful; see the notes after them.", "structure": {"cell": {"a": 3.806, "c": 12.329}, "sites": [["Sr", "4e", 0, 0, 0.358], ["Co", "2a", 0, 0, 0], ["O", "4c", 0, 0.5, 0], ["O", "4e", 0, 0, 0.1548]], "relaxed_in": "r²SCAN", "starting_structure": "a calculated one from the Materials Project", "slab": {"atoms": 14, "thickness_A": 12.3, "surface_cell": {"a": 3.73, "b": 3.88, "gamma": 90.0}}}, "values": {"surface_energy_J_per_m2": 0.63, "work_function_eV": 3.12, "tensile_surface_stress_averaged_over_directions_N_per_m": 1.4, "outer_atoms_move_out_from_slab_middle_A": {"O": -0.01}, "moment_within_spheres_of_topmost_atoms_μB": {"Co": 1.71}, "their_moment_within_spheres_in_the_crystal_μB": {"Co": 1.69}}, "ground_state": {"method": "r²SCAN", "program": "dft", "energy_above_hull_meV_per_atom": 18, "magnetic_order": "ferromagnetic", "kind_of_order_is_decided_in_this_method": false}, "notes_on_the_results": {"notes": ["In r²SCAN+U (U = 2.3 eV on Co) the crystal is a metal. Here it's relaxed and cut without the U, which our slabs keep only for closed shells, or for magnets with a clear gap. The slab's d or f electrons may still have settled in other orbitals than the crystal's, which isn't checked directly.", "The remaining notes are on the crystal's structure and ground state.", "The crystal lies 18 meV per atom above another structure of this formula, one built by analogy with a form of Ba₂CoO₄, in space group P2_1/c.", "The magnetic order is undecided, since the lowest states are too close to rank with confidence.", "A distortion to a lower symmetry strains the crystal by up to 2.1%, which is averaged out in the structure that is given."]}, "run_times": {"this_property": ["The learned potential PET-OMat, first guess at the structure, which DFT may not use (7 atoms): 8 s on 4 vCPUs (AMD EPYC).", "The learned potential PET-OMat, screening and relaxations of candidate slabs, 3 runs (at most 96 atoms): from 48 s (1 face) to 4.9 min (13 faces) on 16 vCPUs, summing to 6.7 min.", "r²SCAN relaxation in a fixed cell, 6 runs (spin-polarised, cell with vacuum): from 26 s (14 atoms, 100 k-points, 5 steps) to 6.6 min (42 atoms, 30 k-points, 7 steps) on 16 vCPUs (AMD EPYC), summing to 23 min.", "r²SCAN single point, 8 runs (spin-polarised): from 24 s (14 atoms, 210 k-points, cell with vacuum) to 9.9 min (42 atoms, 63 k-points, cell with vacuum) on 16 vCPUs (AMD EPYC), summing to 34 min.", "r²SCAN single point, 2 runs (spin-polarised): 5.7 min (14 atoms, 1,375 k-points) and 6.7 min (7 atoms, 2,310 k-points) on 4 vCPUs (Intel Xeon).", "r²SCAN single point with band energies (56 atoms, 55 k-points, bands at 18 k-points, spin-polarised, cell with vacuum): 2.5 min on 16 vCPUs (AMD EPYC).", "Together these used 18 vCPU-hours.", "These runs were for 6 cuts of its faces together."]}}